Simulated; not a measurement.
{"formula": "Sc8CoGa2", "space_group": "C2/m", "property": "orbital make-up of the electronic states", "method": {"name": "r²SCAN, with Löwdin's projections of the states", "program": "our DFT code", "known_error": "In our tests on 61 crystals, our DFT code and VASP agreed within 0.05 eV on a centre and 1 point on a share nine times in ten, but another choice of orbitals often changes a share by 10 to 60% of itself, and typically moves a centre by 0.1 eV, or by 0.3 for an early metal's d and 0.7 for a metal's p."}, "notes": ["Our DFT code projects the states on free atoms' orbitals, made orthogonal by Löwdin's method, and our own script averages over energy, so counts and shares are approximate.", "A shell's centre is the mean energy of the middle 80% of its filled states, over all its element's atoms, and its marks are the means around their 10% and 90% points. Its count includes its share of the bonds, so a formally empty shell has one too.", "Energies are from the Fermi level, and states are counted down to −12 eV, or −17 for Sc 3d, Ga 4s and Ga 4p. A shell may have gaps between its marks, so its centre is a mean and needn't be a level. Weight in a distant band can pull a mark far out, and the centre too.", "Densities of states are of both spins, and are converged to about 5%, except beside narrow peaks and in dips. Those at the Fermi level are averaged over about 0.1 eV, so beside a steep edge they take in its tail.", "The rest of the states lies in shells that aren't named, such as most elements' outer s, or in no orbital, as between the atoms. Most metals' empty p shells aren't projected on, so their neighbours' counts and shares take in part of that weight.", "The d shell of Sc is wide enough to take in part of the neighbours' states, so its weight in the filled states and at the Fermi level can be too high.", "The remaining notes are on the crystal's structure and ground state.", "r²SCAN puts the magnetic metals Cr, Fe and Co too low in energy beside many of their compounds, so one that has been made can seem unstable, most of all where that element is among its competing phases.", "r²SCAN can give a metal moments that are too large, or that the real one lacks, and can choose the wrong order."], "caution": "The crystal's structure or ground state is in some doubt; see the notes after the results.", "values": {"filled_shells": {"Sc 3d": {"electrons_per_atom": 1.9, "centre_eV": -1.35, "lower_mark_eV": -3.4, "upper_mark_eV": -0.2}, "Co 3d": {"electrons_per_atom": 7.9, "centre_eV": -2.11, "lower_mark_eV": -3.0, "upper_mark_eV": -1.2}, "Ga 4s": {"electrons_per_atom": 1.3, "centre_eV": -6.62, "lower_mark_eV": -7.4, "upper_mark_eV": -4.2}, "Ga 4p": {"electrons_per_atom": 2.9, "centre_eV": -2.07, "lower_mark_eV": -3.6, "upper_mark_eV": -0.9}}, "states_at_the_fermi_level_per_eV_per_atom": 0.8, "mean_states_per_eV_per_atom_in_ranges_from_the_fermi_level": {"−1.5 to 0 eV": 0.86, "−0.3 to 0 eV": 0.87, "0 to 0.3 eV": 0.89, "0 to 1.5 eV": 1.25}, "shares_at_the_fermi_level_percent": {"Sc 3d": 81, "Ga 4p": 4, "Co 3d": 3, "the rest": 11}, "states_at_the_fermi_level_per_eV_per_atom_of_its_element": {"Sc 3d": 0.89, "Co 3d": 0.29, "Ga 4s": 0.01, "Ga 4p": 0.19}}, "structure": {"cell": {"a": 16.616, "b": 4.752, "c": 12.399, "beta": 110.92}, "sites": [["Sc", "4i", 0.0904, 0, 0.9617], ["Sc", "4i", 0.0927, 0, 0.4762], ["Sc", "4i", 0.1418, 0, 0.2232], ["Sc", "4i", 0.1624, 0, 0.7406], ["Sc", "4i", 0.2916, 0, 0.0953], ["Sc", "4i", 0.3017, 0, 0.6041], ["Sc", "4i", 0.4757, 0, 0.3577], ["Sc", "4i", 0.4896, 0, 0.8566], ["Co", "4i", 0.0036, 0, 0.741], ["Ga", "4i", 0.3142, 0, 0.3841], ["Ga", "4i", 0.3351, 0, 0.9002]], "relaxed_in": "r²SCAN", "starting_structure": "a calculated one from the Alexandria database"}, "ground_state": {"method": "r²SCAN", "program": "our DFT code", "energy_above_hull_meV_per_atom": 77, "magnetic_order": "antiferromagnetic"}, "notes_on_the_results": {"notes": ["Within 1.5 eV of the Fermi level the density of states, per eV and atom and averaged over about 0.1 eV, is highest (1.53) at +0.90 eV. Within 1.5 eV of the Fermi level it is lowest (0.54) at −0.60 eV.", "The remaining notes are on the crystal's structure and ground state.", "The crystal's relaxation began in space group C2/m with 11 atoms in the primitive cell, and didn't keep that symmetry.", "Against the structure on which the magnetic orders were first compared, the lowest one's relaxation strains the crystal by up to 1.1% and shifts atoms by up to 0.17 Å."]}, "run_times": {"this_property": ["Our DFT code, r²SCAN single point with density of states (44 atoms, 8×8×8 k-mesh, 15×15×15 k-mesh for the density of states, spin-polarised): 57 min on 32 vCPUs (Intel Xeon)."]}}